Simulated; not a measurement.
{"formula": "Rb3LaPm2O6", "space_group": "C2/m", "property": "band gap", "method": {"name": "HSE06, without phonons or spin–orbit coupling", "program": "our DFT code", "known_error": "In our tests on crystals other than halides to which it gave 4 to 6 eV, HSE06 missed 14 measured band gaps by 0.4 eV on average, nearly always too narrow, and 28 edges of absorption by as much, either way."}, "notes": ["Real 4f levels can lie within the gap, and absorb light below it.", "Coordinates of k are in the reciprocal axes of the conventional cell.", "The remaining notes are on the crystal's structure and ground state.", "Pm is calculated as trivalent, with its 4f electrons held in the core, so their moment and levels are left out. Its PAW file is pslibrary's, regenerated with an added f projector that was set by agreement with VASP."], "values": {"band_gap_eV": 4.86, "gap_type": "indirect", "valence_top_at": "Γ", "conduction_bottom_at": "zone-boundary point k = (0, 1, 0)", "least_direct_gap_eV": 4.91, "least_direct_gap_at": "zone-boundary point k = (0.5, 0.5, −0.5)"}, "structure": {"cell": {"a": 6.328, "b": 10.96, "c": 6.878, "beta": 107.86}, "sites": [["Rb", "2a", 0, 0, 0], ["Rb", "4g", 0, 0.3327, 0], ["La", "2d", 0, 0.5, 0.5], ["Pm", "4h", 0, 0.1666, 0.5], ["O", "4i", 0.2207, 0, 0.6816], ["O", "8j", 0.2305, 0.3301, 0.6816]], "relaxed_in": "r²SCAN", "starting_structure": "a calculated one from the Alexandria database"}, "ground_state": {"method": "r²SCAN", "program": "our DFT code", "energy_above_hull_meV_per_atom": 1, "band_gap_eV": 3.87, "magnetic_order_without_4f_moments": "none"}, "run_times": {"this_property": ["Our DFT code, HSE06 single point with band energies (12 atoms, 3×3×3 k-mesh, bands at 6 k-points): 1.9 min on 16 vCPUs (Intel Xeon)."]}}